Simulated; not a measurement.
{"formula": "C4H6Mn2O6", "space_group": "P2_1/c", "property": "electronic permittivity and Born charges", "method": {"name": "HSE06 perturbation theory, with the ions held, on the structure from r²SCAN+U+rVV10 (U = 1.7 eV on Mn), in its magnetic order", "program": "dft", "known_error": "In our tests of HSE06 on 15 magnetic insulators, beside four in which it gave no value or didn't finish, the electronic permittivity was typically 6% from the measured one, and no crystal's mean error was much over 10%, except in two compounds of Eu, whose values were 20 and 51% too high, but no tested crystal was molecular or hydrogen-bonded."}, "notes": ["The indices and the reflectance, at normal incidence, hold well below the gap and above the vibrations, and the polarisability is by Clausius and Mossotti's relation. A single permittivity is a mean over directions, and the single index and the reflectance follow from the mean electronic permittivity. The principal indices are listed lowest first, and the birefringence is their spread.", "Tensors have x along a and y in the plane of a and b, and a Born tensor is that of the atom at its site's listed position, with a row for each direction of the field. An element's sites are numbered in the structure's order.", "The structure's stability wasn't tested in HSE06.", "The remaining notes are on the crystal's structure and ground state.", "In our tests on oxides of divalent Mn or Ni, the gap in r²SCAN with a U was mostly too narrow, by up to 1.8 eV.", "r²SCAN+U+rVV10 can choose the wrong magnetic order, or give one to a crystal that really has none."], "structure": {"cell": {"a": 7.911, "b": 7.407, "c": 5.836, "beta": 92.06}, "sites": [["Mn", "4e", 0.0267, 0.1017, 0.2571], ["H", "4e", 0.194, 0.6851, 0.9247], ["H", "4e", 0.4357, 0.6917, 0.55], ["H", "4e", 0.4926, 0.5297, 0.7585], ["C", "4e", 0.3009, 0.1414, 0.9113], ["C", "4e", 0.4816, 0.0762, 0.9154], ["O", "4e", 0.0746, 0.6596, 0.9097], ["O", "4e", 0.1842, 0.0263, 0.9448], ["O", "4e", 0.2736, 0.1945, 0.3725]], "relaxed_in": "r²SCAN+U+rVV10 (U = 1.7 eV on Mn)", "starting_structure": "a measured one from the Crystallography Open Database"}, "values": {"electronic_permittivity": 2.7, "refractive_index": 1.64, "principal_refractive_indices": [1.579, 1.662, 1.684], "birefringence": 0.105, "reflectance_below_the_gap": 0.059, "electronic_polarisability_Å3_per_formula_unit": 14.7, "electronic_permittivity_tensor": [[2.76, 0, -0.01], [0, 2.84, 0], [-0.01, 0, 2.49]], "born_charges_e": [{"site": "Mn", "mean": 2.3, "tensor": [[2.07, 0.11, 0.01], [0.36, 2.4, -0.01], [0.04, -0.05, 2.42]]}, {"site": "H1", "mean": 0.35, "tensor": [[0.24, 0.02, -0.02], [0, 0.46, 0.04], [-0.02, 0.02, 0.33]]}, {"site": "H2", "mean": 0.0, "tensor": [[0, 0.12, -0.09], [0.11, -0.1, 0], [-0.02, 0, 0.08]]}, {"site": "H3", "mean": 0.07, "tensor": [[0.1, 0.04, -0.05], [0.05, 0.14, -0.04], [-0.03, 0, -0.04]]}, {"site": "C1", "mean": 1.8, "tensor": [[2.12, 0.3, -0.2], [0.17, 2.7, -0.42], [-0.11, -0.66, 0.56]]}, {"site": "C2", "mean": -0.08, "tensor": [[-0.39, 0.16, 0.19], [0.21, 0.01, -0.02], [0.04, 0.03, 0.13]]}, {"site": "O1", "mean": -1.41, "tensor": [[-0.92, 0.04, 0.09], [0.08, -1.74, 0.05], [0.08, 0.07, -1.55]]}, {"site": "O2", "mean": -1.57, "tensor": [[-1.99, -0.57, 0.1], [-0.89, -1.69, -0.04], [0.21, 0.12, -1.04]]}, {"site": "O3", "mean": -1.44, "tensor": [[-1.24, -0.09, -0.05], [-0.57, -2.19, -0.39], [-0.2, -0.53, -0.9]]}]}, "ground_state": {"method": "r²SCAN+U+rVV10", "program": "dft", "energy_above_hull_meV_per_atom": 76, "magnetic_order": "antiferromagnetic"}, "run_times": {"this_property": ["HSE06 single point (36 atoms, 8 k-points, spin-polarised): 42 s on 16 vCPUs (Intel Xeon).", "HSE06 DFPT permittivity and Born charges with their ground state (36 atoms, 8 k-points, further k-points of its own for the field's response, spin-polarised): 3.9 min on 16 vCPUs (AMD EPYC).", "Together these used 74 vCPU-minutes."]}}